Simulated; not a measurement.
{"what": "the O 1s and Al 2p XPS lines at a defect", "defect": "interstitial H", "place": "2.2 Å into the amorphous InGaZnO₄ from interface 2, amorphous InGaZnO₄ over amorphous Al₂O₃", "stack": "amorphous Al₂O₃ on amorphous InGaZnO₄", "model": "The clean cell has 270 atoms and is 11.0 × 11.0 Å in the plane. It repeats 14 Å of amorphous InGaZnO₄ and 11 Å of amorphous Al₂O₃, with no vacuum. The periodic stack has 14 Å of amorphous InGaZnO₄ and 11 Å of amorphous Al₂O₃, with two abrupt interfaces and no hydrogen. Both glasses were melted and quenched together, with walls to keep their cations from mixing, on the learned potential NEP89, and then annealed on the learned potential PET-MAD, while a restraint kept the layers from polarising along the normal. This one was chosen from 8 that r²SCAN relaxed, by their energies, gaps, built-in fields and odd coordinations. r²SCAN aged it by keeping whichever of 630 local disturbances lowered it, and relaxed its atoms and its period at a fixed area. The disorder of so small a cell leaves a built-in field of about 0.4 V/nm in the amorphous InGaZnO₄, in r²SCAN. It is one model of many possible local structures.", "method": "XPS binding energies by ΔSCF in VASP 6.6.1, with plane waves to 420 eV and PAW potentials, in the screened hybrid HSE06, the meta-GGA r²SCAN and the GGA PBEsol, each self-consistent. A binding energy is the total energy with one core electron taken from one atom, less the ground state's, with the atoms held. The valence electrons relax about the hole. The hole is spherical and has no spin, and the other core electrons are frozen, so there are no multiplets, spin–orbit splittings, satellites or widths. The structures were relaxed beforehand in our DFT code's HSE06. The runs have the one k-point (¼, ¼, ¼). The electron leaves the cell, and the hole's periodic images are removed by this study's own solution of Komsa and Pasquarello's model, with the layers' calculated optical permittivities. That leaves a lone hole at its nearest interface, with the thick layer on each side going on for ever, and with any layer of under 8.5 Å between them as it is. No layer has free carriers. The defect has the lowest form that a search found near its site, from starts that were built by rule or proposed by learned potentials. It's named as it was built, and its bonds show what it became. Only a few of the added and near atoms have a hole. Most near ones were picked for a bond to an added atom or for the largest change of their potential in our DFT code, so they aren't typical. Each charge has the spin that a search for lower electronic states found in our DFT code, and keeps it with the hole. Of the charges that stayed at the defect, those given are up to three that HSE06 has lowest as the Fermi level crosses the upper half of the gap of amorphous InGaZnO₄, with the one at its top, and the neutral one of a bare O vacancy. None under −4 was tried, and those over +4 only for some impurities and added protons. The defect's own images are removed by that model too, with static permittivities, and its cell is lined up with the clean stack at the far atoms. The PAW files are Al_GW, Ga_d, H, In_d, O and Zn. VASP's warning from BRMIX comes once, as a charged cell's run starts from neutral atoms' densities, and is harmless there. Where mixing didn't settle, a run went on by direct minimisation, and any error from FEXCP is that first try's.", "known_errors": "Against measurements, this study's HSE06 values (r²SCAN's at metals) were off on average by 0.32 eV (28.4%) in 55 shifts of atoms at interfaces or defects (with the right sign in 50 of the 51 of 0.3 eV or more), 0.33 eV (12.1%) in 16 shifts between layers (with the right sign in 16 of the 16 of 0.3 eV or more) and 0.42 eV (42% of a typical shift of 1 eV) in 38 lines counted from another element's or from a metal's Fermi level. Our marks are 25% with nine right signs in ten for each of the first two groups, and 0.5 eV for the third. By those, the first misses. Without GeO₂'s values, whose miss led us to change Ge's PAW file, the first group was 0.29 eV (26.6%) off, and the first misses. 49 more measured values have no calculated one. A measured peak's assignment to a bonding is itself often inferred, and some were measured on another shell, as Ga's and Ge's 3d. Of the shifts in the first two groups, O's 12 were 0.50 eV (32.1%) off. As a test of the frozen core, HSE06's shifts between gas molecules were set against all-electron ΔSCF in PySCF: O 1s was, on average over 15 shifts, 0.02 eV (1%) off; Al 2p was, on average over 2 shifts, 0.15 eV (12%) off. In r²SCAN, a cell of twice the area moved six shifts in three clean stacks by up to 0.04 eV (4% of a shift of 1 eV), and a 4 × 4 mesh of k-points by up to 0.01. A shift between two layers includes this model's interface dipole. Its error can only be judged from the band offsets, which have the functional's own error too. In our DFT code's HSE06 its barrier for holes from amorphous InGaZnO₄ into amorphous Al₂O₃, as a mean over its interfaces, is 1.21 eV (127%) under one laboratory's measurement, and has the opposite sign, so which side's band edge is the higher is probably wrong here. Over this study's defects the size checks average 0.02, 0.03 and 0.07 eV at charges 0, ±1 and ±2 (about 9, 3 and 6% of the initial-state changes), though far-reaching forms have none. At ±3 and ±4, where few have one, the correction for the defect's images averages 0.4 eV (25%). No higher charge has one, so those are the least sure. ", "notes": ["With the defect in charge +1, 13 bonds beyond the defect's own atoms have formed or broken, so the changes include a rearrangement of the stack."], "conventions": "A shift is positive where the binding energy is higher, and counts from a layer's mean line in the clean stack: O 1s from that of the amorphous InGaZnO₄ and O 1s and Al 2p from that of the amorphous Al₂O₃. A mean line is that of the layer's regular inner atoms, with their mean initial state and the mean screening of up to three of them. A shift's initial-state part is that of the core's Kohn–Sham level in the ground state, and its final-state part is the rest, which comes from how the hole is screened. Where both layers have an element, each atom's shift counts from the layer in which it lies. No shift between the two layers is given, since this model's interface dipole is probably far from a real stack's. Each binding energy is calculated as a difference from the same line in a gas, and put on an absolute scale by the measured O 1s at 539.9 eV in H₂O (as given in Huang, J. Chem. Theory Comput., 20, 7990, 2024) and Al 2p at 79.33 eV in Al(C₅H₇O₂)₃ (as given in Schaaf, Lawrence Berkeley Laboratory preprint LBL-4176, 1975, on an old scale that is probably about 0.2 eV low). A shift uses no measured value. The valence edge of amorphous InGaZnO₄ is its bulk's, at the layer's middle in the clean stack, in each functional's own bands, and a crystal's includes spin–orbit coupling. Its distance from this cell's last filled level is our DFT code's, with r²SCAN's for PBEsol. A measurement from the Fermi level is higher by that level's height over the edge. An IAO charge is an atom's charge in our DFT code's intrinsic atomic orbitals, in HSE06, without the hole. Atoms keep their numbers in the clean stack. A depth counts from the plane that divides two layers, which an interface's own atoms can lie on either side of. Interface 1 is amorphous InGaZnO₄ under amorphous Al₂O₃. Interface 2 is amorphous InGaZnO₄ over amorphous Al₂O₃. Added atoms follow the last. A change is an atom's binding energy with the defect, less its own in the clean stack. Places in Å count from the defect's centre, with z across the layers. In the model of the images the defect is three Gaussian charges of either sign, at that centre and 4 Å above and below it, which add up to its own and are fitted to the far atoms' levels.", "mean_lines_of_the_clean_stack": [{"line": "O 1s", "layer": "amorphous InGaZnO₄", "inner_atoms": 45, "of_which_a_hole_counts_in_the_mean": 3, "shift_eV": "the zero", "O 1s binding energy from the valence edge of amorphous InGaZnO₄, eV": {"HSE06": 527.74, "r²SCAN": 528.57, "PBEsol": 528.93}, "standard_deviation_of_their_initial_state_shifts_in_PBEsol_eV": 0.34, "slope_of_the_layer's_initial_state_shifts_along_z_in_PBEsol_eV_per_nm": -0.08, "part of the line that is screening by the other layers, in the continuum model, eV": 0.02}, {"line": "Al 2p", "layer": "amorphous Al₂O₃", "inner_atoms": 25, "of_which_a_hole_counts_in_the_mean": 3, "shift_eV": "the zero", "Al 2p binding energy on a scale that puts the mean O 1s line of the amorphous Al₂O₃ at 531 eV, eV": {"HSE06": 74.56, "r²SCAN": 74.51, "PBEsol": 74.42}, "standard_deviation_of_their_initial_state_shifts_in_PBEsol_eV": 0.38, "slope_of_the_layer's_initial_state_shifts_along_z_in_PBEsol_eV_per_nm": 0.22, "part of the line that is screening by the other layers, in the continuum model, eV": -0.04}, {"line": "O 1s", "layer": "amorphous Al₂O₃", "inner_atoms": 40, "of_which_a_hole_counts_in_the_mean": 3, "shift_eV": "the zero", "standard_deviation_of_their_initial_state_shifts_in_PBEsol_eV": 0.42, "slope_of_the_layer's_initial_state_shifts_along_z_in_PBEsol_eV_per_nm": 0.22, "part of the line that is screening by the other layers, in the continuum model, eV": -0.05}], "the_same_atoms_in_the_clean_stack": [{"atom": "O121", "place": "2.9 Å into the amorphous InGaZnO₄ from interface 2", "bonds_angstrom": {"Ga5": 1.935, "Zn58": 1.991, "Zn48": 2.077, "In34": 2.298}, "iao_charge": -1.01, "O 1s shift, eV": {"HSE06": 0.39, "r²SCAN": 0.38, "PBEsol": 0.36}, "parts_of_PBEsol's_shift_eV": {"initial_state": 0.38, "final_state": -0.02}}, {"atom": "Al181", "place": "0.5 Å into the amorphous Al₂O₃ from interface 2", "bonds_angstrom": {"O135": 1.728, "O114": 1.745, "O208": 1.775, "O194": 1.779}, "iao_charge": 1.31, "Al 2p shift, eV": {"HSE06": -0.18, "r²SCAN": -0.22, "PBEsol": -0.2}, "parts_of_PBEsol's_shift_eV": {"initial_state": -0.1, "final_state": -0.1}}], "with_the_defect": [{"charge": "+1", "net_spin_moment_mu_B": 0, "Fermi levels at which our DFT code's HSE06 has it lowest of the charges that stayed at the defect, in eV over the valence edge of amorphous InGaZnO₄ where that layer comes nearest, in a gap of 2.62 eV": [0.0, 2.62], "place": "2.2 Å into the amorphous InGaZnO₄ from interface 2", "new_bonds_angstrom": {"Ga5–O73": 1.98, "Ga5–O118": 2.04, "Ga9–O96": 2.0, "In21–O72": 2.3, "In37–O218": 2.41, "In39–O117": 2.23, "O121–H271": 0.99}, "broken_bonds_angstrom": {"Ga5–O96": 2.69, "Ga5–O121": 3.51, "Ga9–O97": 2.71, "In22–O65": 3.2, "In37–O100": 2.9, "In39–O72": 3.21, "Al165–O222": 2.56}, "atoms_with_a_hole": [{"atom": "O121", "which": "bonded to the added H", "place": "3.0 Å into the amorphous InGaZnO₄ from interface 2", "bonds_angstrom": {"H271": 0.988, "Zn58": 2.032, "Zn48": 2.058, "In34": 2.228}, "iao_charge": -0.96, "O 1s shift, eV": {"HSE06": 2.03, "r²SCAN": 1.99, "PBEsol": 1.82}, "parts_of_PBEsol's_shift_eV": {"initial_state": 1.2, "final_state": 0.62}, "change_eV": {"HSE06": 1.64, "r²SCAN": 1.61, "PBEsol": 1.46}, "parts_of_PBEsol's_change_eV": {"initial_state": 0.82, "final_state": 0.64}}, {"atom": "Al181", "which": "3.2 Å from the defect's centre", "place": "0.4 Å into the amorphous Al₂O₃ from interface 2", "bonds_angstrom": {"O114": 1.746, "O135": 1.755, "O208": 1.784, "O194": 1.798}, "iao_charge": 1.32, "Al 2p shift, eV": {"HSE06": 0.5, "r²SCAN": 0.45, "PBEsol": 0.45}, "parts_of_PBEsol's_shift_eV": {"initial_state": 0.56, "final_state": -0.11}, "change_eV": {"HSE06": 0.69, "r²SCAN": 0.67, "PBEsol": 0.65}, "parts_of_PBEsol's_change_eV": {"initial_state": 0.65, "final_state": 0.0}}], "near_atoms_angstrom": {"H271": [0.0, 0.0, 0.0], "O121": [0.33, -0.41, 0.83], "O135": [-0.42, 0.72, -1.58], "O256": [-1.69, 1.46, 0.91], "Zn48": [2.39, -0.45, 0.75], "Zn58": [-1.04, -1.57, 1.79], "In34": [0.01, 1.22, 2.31], "Ga5": [-1.07, -1.0, -2.33], "O257": [-2.46, -0.89, -1.15], "In32": [-2.57, 1.25, -1.04], "O93": [2.77, -1.02, -1.11], "Al181": [0.49, 1.81, -2.61], "O96": [-0.01, -3.16, -1.11], "O89": [0.59, -1.81, -2.98], "Ga9": [1.84, -2.58, -1.6], "O67": [1.88, 0.73, 3.0], "O76": [3.61, 1.2, 0.36]}, "PBEsol's initial-state changes of the near atoms' lines, with no hole, eV": {"O121 1s": 0.82, "O135 1s": 0.59, "O256 1s": 0.26, "Zn48 2p": 0.25, "Zn58 2p": 0.17, "In34 3d": 0.17, "Ga5 2p": 0.49, "O257 1s": 0.47, "In32 3d": 0.36, "O93 1s": 0.29, "Al181 2p": 0.65, "O96 1s": 0.45, "O89 1s": 0.32, "Ga9 2p": 0.26, "O67 1s": 0.0, "O76 1s": 0.35}}], "agreement_of_the_functionals_on_the_changes": {"margin": 0.1, "all methods": {"on_each_atom's_sign": {"agree": 2, "disagree": 0}, "on_each_pair's_order": {"agree": 1, "disagree": 0}}, "r²SCAN against HSE06": {"on_each_atom's_sign": {"agree": 2, "disagree": 0}, "on_each_pair's_order": {"agree": 1, "disagree": 0}, "mean_difference": -0.025, "mean_absolute_difference_as_percent_of_the_mean_size": 2.1, "mean_absolute_difference_in_changes_between_atoms_as_percent_of_their_mean_size": 1.1}, "PBEsol against HSE06": {"on_each_atom's_sign": {"agree": 2, "disagree": 0}, "on_each_pair's_order": {"agree": 1, "disagree": 0}, "mean_difference": -0.11, "mean_absolute_difference_as_percent_of_the_mean_size": 9.4, "mean_absolute_difference_in_changes_between_atoms_as_percent_of_their_mean_size": 14.7}}, "median minutes for one hole on 32 CPUs, with each functional starting from the last one's orbitals": {"PBEsol": 7.3, "r²SCAN": 5.7, "HSE06": 59.7}, "run_times": ["single points of the ground state in VASP, in PBEsol, then r²SCAN, then HSE06, 2 runs (270 to 271 atoms): 4,562 to 6,063 s each on 32 vCPUs (AMD EPYC, Intel Xeon).", "single points with a core hole in VASP, in PBEsol, then r²SCAN, then HSE06, 13 runs (270 to 271 atoms): 3,153 to 8,145 s each on 32 vCPUs (AMD EPYC, Intel Xeon)."]}